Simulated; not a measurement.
{"film": "amorphous In–Ga–Zn oxide (In:Ga:Zn = 2:2:1)", "defect": "one added H", "method": "Plane-wave PAW DFT in VASP 6.6.1, with the potentials In_d, Ga_d_GW, Zn, O and H, at 450 eV, in a periodic amorphous cell of about 72 metal atoms, made self-consistent at the one k-point (¼, ¼, ¼). Each run begins with a rough one in PBEsol, which in a charged cell gives a BRMIX warning, as it starts from neutral atoms. Every run is a single point at a structure that r²SCAN relaxed in our DFT code, in a cell that a learned potential had quenched. A defect's structure is a minimum from a search about one site. It needn't be the lowest there, nor its charge the stable one. The cell has one defect for about 100 O, and a uniform background cancels any charge. Its O are matched to the perfect film's by the least movement, which also names any vacant site, and a distance from the defect is from the nearest of that site and its H. r²SCAN and LAK are meta-GGAs, and HSE06 is a screened hybrid. A quadrupole coupling, as NMR sees it, is C_Q = eQV_zz/h, where V_zz is the largest principal value in size of the electric field gradient at the nucleus, with the atoms at rest and no spin. η is that tensor's asymmetry, from 0 to 1, and near 1 the sign of C_Q means little. Q is 2.85783 for ²H, −25.58 for ¹⁷O, 772 for ¹¹⁵In, 107 for ⁷¹Ga and 122 for ⁶⁷Zn, in mb (Pyykkö, Mol. Phys. 116, 1328, 2018), the last good to 8%. The cores are frozen, so their polarisation is left out. The atoms described are any H, any hydroxyl's O, the nearest metal to any H on metal and, where electrons are trapped, the nearby metal or pair of metals whose spheres gain most s electrons in r²SCAN. Beside an H, those must also match the metals that hold the electrons in our DFT code. If that leaves no O or no metal, the most changed one is added, which is that within 4 Å whose 1s level the defect moves most, up or down. In, Ga and Zn count as bonded to O within 2.65, 2.35 and 2.5 Å, and to H within 2.45, 2.2 and 2.25, and H to O within 1.3.", "film's_making": "The film is modelled by 8 cubic, periodic and stoichiometric cells of 168 atoms, with no surface and no hydrogen of their own. A learned potential cooled each from a melt, at 10 K/ps from 1,900 to 700 K, at no pressure. r²SCAN relaxed the cells to zero pressure, though a cube keeps a shear stress of about 1 GPa, and aged them: it put a vacancy (neutral, and +2) or a proton at each O, or a hydride beside each metal atom, relaxed, undid that and relaxed again, and kept any form that was over 0.04 eV lower with no O–O or metal–metal bond. A wider search can still find lower ones. A sputtered or ALD film isn't made so, and its structure may differ.", "known_errors": "Against PySCF's r²SCAN with all electrons in 11 small molecules, the gradients at In, Ga and Zn were on average 10 to 12% too small with the usual potentials, and 2 to 4% with semicore ones, which free the next s and p shells. With either they were about 4% too small at O, and 3% too large at H. In four cells of amorphous InGaZnO₄, semicore potentials raised In's by 10%, Ga's by 9% and Zn's by 4%. No value here is corrected for that. In five defects' cells with the usual potentials, a cutoff of 600 eV or four k-points moved an element's in r²SCAN by under 1% on average. No larger cell was tried, and no second code has repeated a film.", "lab_check": "Against seven measured couplings of Zn, Ga and O in crystalline oxides and hydroxides, r²SCAN's median miss was 20%, which misses our bar of 15%, LAK's 20% and HSE06's 18%. r²SCAN's were 20 to 26% too small at three Ga, 43% at the one Zn, and up to 17% too large at three O. With semicore potentials, which we tried afterwards, its median miss was 18%. We found none at In or H, or in a film.", "series": "Quadrupole couplings: added H atoms in amorphous In–Ga–Zn oxide (In:Ga:Zn = 2:2:1)", "cell": {"name": "cell 1, site 134", "atoms_with_no_defect": "In28 Ga28 Zn14 O98", "side_Å": 12.92, "film's_density_g/cm³": 5.88}, "charge": "−1", "hydrogen_is": "H on metal", "atoms_within_4_Å_of_the_defect_or_described_below,_by_their_numbers_in_this_cell,_xyz_in_Å": "H 168: 0.00 0.00 0.00; In 6: -1.65 0.58 0.16; In 19: 1.98 -0.35 0.18; O 82: 0.77 -1.35 1.66; O 79: 1.42 -0.20 -2.02; O 115: -0.80 2.26 -0.97; O 134: 1.89 1.84 0.20; O 85: -1.57 -1.17 -1.87; O 91: -2.19 -1.33 1.06; Ga 34: 0.22 -1.63 -2.24; In 7: 0.56 1.87 -2.47; Zn 69: -0.62 -2.71 1.50; O 83: -1.83 2.10 1.77; In 3: 0.24 3.22 0.75; O 75: 0.80 -3.15 -1.27; Ga 35: 1.57 -0.68 3.13; O 153: -3.29 1.68 -0.54; O 92: 3.11 0.02 2.19; O 161: 3.03 -2.34 0.19; In 26: -2.90 -2.44 -0.78; O 142: -0.82 0.89 -3.76", "about_this_form": ["This form came from a search for H on metal, which usually isn't the lowest at this charge: in r²SCAN a hydroxyl beside a metal–metal bond is often lower."], "nuclei": [{"nucleus": "²H of atom 168", "is": "an H on metal", "neighbours_(and_how_many_O_each_metal_has)": "In at 1.76 Å (4 O), In at 2.02 Å (6 O); nearest O at 2.27 and 2.48 Å", "C_Q_MHz": {"r²SCAN": 0.081, "LAK": 0.084, "HSE06": 0.083}, "η": {"r²SCAN": 0.06, "LAK": 0.06, "HSE06": 0.07}}, {"nucleus": "¹⁷O of atom 82", "is": "the most changed O within 4 Å", "neighbours_(and_how_many_O_each_metal_has)": "Ga at 1.80 Å (4 O), Zn at 1.96 Å (4 O), In at 2.16 Å (6 O); H at 2.27 Å", "from_the_defect_Å": 2.28, "in_the_perfect_film": "Ga at 1.85 Å (4 O), Zn at 2.04 Å (4 O), In at 2.13 Å (6 O)", "moved_from_there_Å": 0.38, "in_the_perfect_film_in_r²SCAN": {"C_Q_MHz": 4.97, "η": 0.13}, "C_Q_MHz": {"r²SCAN": 5.89, "LAK": 5.51, "HSE06": 6.11}, "η": {"r²SCAN": 0.4, "LAK": 0.44, "HSE06": 0.37}}, {"nucleus": "¹¹⁵In of atom 6", "is": "the nearest metal to an H on metal", "neighbours": "O at 2.08, 2.18, 2.19 and 2.22 Å; H at 1.76 Å; nearest metal In at 3.30 Å", "from_the_defect_Å": 1.76, "in_the_perfect_film": "O at 2.01, 2.06, 2.09 and 2.15 Å; nearest metal Ga at 3.25 Å", "moved_from_there_Å": 0.3, "in_the_perfect_film_in_r²SCAN": {"C_Q_MHz": -285, "η": 0.63}, "C_Q_MHz": {"r²SCAN": 357, "LAK": 355, "HSE06": 373}, "η": {"r²SCAN": 0.94, "LAK": 0.94, "HSE06": 0.94}}], "other_atoms_within_4_Å": {"columns": "the atom (and its neighbours), its distance from the defect in Å, C_Q in MHz in the perfect film in r²SCAN, the same here in r²SCAN, LAK and HSE06, and η here in r²SCAN", "rows": ["In 19 (6 O and 1 H, was 6 O) 2.02 -144 155 153 163 0.55", "O 79 (In3Ga) 2.48 -2.61 -2.82 -2.74 -2.88 0.43", "O 115 (In4, was In3) 2.59 4.54 2.16 2.10 2.26 0.61", "O 134 (In3Zn) 2.64 -2.76 2.43 2.27 2.57 0.88", "O 85 (In2Ga) 2.71 -3.68 -3.65 -3.53 -3.76 0.94", "O 91 (In2GaZn) 2.77 -3.54 3.23 3.09 3.35 0.86", "Ga 34 (4 O) 2.78 -7.6 8.6 8.5 8.8 0.98", "In 7 (5 O) 3.14 310 319 315 334 0.55", "Zn 69 (4 O) 3.16 27.0 29.0 29.6 29.4 0.32", "O 83 (In3Ga, was In2Ga) 3.30 4.90 -4.00 -3.89 -4.07 0.86", "In 3 (6 O, was 5 O) 3.31 227 -263 -260 -276 0.49", "O 75 (Ga3) 3.49 5.78 5.96 5.64 6.16 0.67", "Ga 35 (4 O) 3.56 23.9 28.7 28.6 29.5 0.65", "O 153 (In2Ga) 3.73 5.05 4.21 3.90 4.41 0.07", "O 92 (InGa2Zn) 3.81 3.82 3.91 3.77 4.01 0.42", "O 161 (InGa2) 3.84 5.05 4.99 4.64 5.19 0.26", "In 26 (6 O) 3.87 317 264 262 276 0.31", "O 142 (In3) 3.95 4.92 4.79 4.28 5.13 0.45"]}, "run_times": ["r²SCAN ground state, with core levels and field gradients, in VASP, 2 runs (168 to 169 atoms): 581 to 822 s each on 16 vCPUs (AMD EPYC, Intel Xeon).", "LAK ground state, with core levels and field gradients, in VASP (169 atoms): 861 s on 16 vCPUs (AMD EPYC).", "HSE06 ground state, with core levels and field gradients, in VASP (169 atoms): 3,980 s on 16 vCPUs (AMD EPYC)."]}